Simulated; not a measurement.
{"formula": "Ba3In2Ga2", "space_group": "Immm", "property": "plasma frequency and Fermi velocity", "method": {"name": "r²SCAN", "program": "The DFT code and BoltzTraP2 26.3.1", "known_error": "In our tests on 28 metals, its plasma frequencies missed the measured ones by 13% in the median and were mostly too high, most of all in the magnets Fe and FeSn, at 1.7 and 2.6 times the measured."}, "notes": ["BoltzTraP2 interpolated the bands from 6464 irreducible k-points. The sums over the Fermi surface are at 300 K, without spin–orbit coupling, averaged over magnetic domains. The plasma frequency is Drude's, unscreened. All electrons are taken to have one mean free path λ, which isn't calculated. Correlations that make electrons heavier are left out.", "These are the figures of the magnetic order that is given, and can change much with that order."], "caution": "Some of these results are doubtful; see the notes after them.", "structure": {"cell": {"a": 4.761, "b": 4.995, "c": 21.343}, "sites": [["Ba", "2a", 0, 0, 0], ["Ba", "4j", 0.5, 0, 0.1804], ["In", "4j", 0.5, 0, 0.3692], ["Ga", "4i", 0, 0, 0.4407]], "relaxed_in": "r²SCAN", "starting_structure": "a calculated one from the Alexandria database"}, "values": {"plasma_frequency_eV": 0.52, "rms_fermi_velocity_1e5_m_per_s": 1.71, "resistivity_times_mean_free_path_1e-16_ohm_m2": 332, "lowest_plasma_frequency_eV": 0.38, "highest_plasma_frequency_eV": 0.63, "resistivity_times_mean_free_path_along_best_axis_1e-16_ohm_m2": 240, "resistivity_times_mean_free_path_along_worst_axis_1e-16_ohm_m2": 527}, "ground_state": {"method": "r²SCAN", "program": "dft", "energy_above_hull_meV_per_atom": 32, "magnetic_order": "antiferromagnetic"}, "notes_on_the_results": {"notes": ["The plasma frequency is 0.63 eV along c, 0.52 along a and 0.38 along b, with a root mean square of 0.52. On their own k-mesh, these sums have 0.13 states per eV and atom at the Fermi level.", "The resistivity times λ is 240 × 10⁻¹⁶ Ω m² along c, 337 along a and 527 along b, with a harmonic mean of 332.", "In this method it has few carriers, whose number rests on a slight overlap of the bands, so these figures are only rough.", "The remaining notes are on the crystal's structure and ground state.", "Only some starts reach its moments, and DFT often gives such a metal moments that the real one lacks, so this one's may not be real."]}, "run_times": {"this_property": ["r²SCAN single point with band energies, 19 runs (14 atoms, 240 k-points, spin-polarised): from 38 s (bands at 50 k-points) to 2.8 min (bands at 924 k-points) on 16 vCPUs (AMD EPYC), summing to 36 min.", "BoltzTraP2, band interpolation and Boltzmann transport, 5 runs (14 atoms, 20 bands): from 3 s (50 irreducible k-points) to 24 s (2,269 irreducible k-points) on 4 vCPUs (Intel Xeon), summing to 41 s.", "BoltzTraP2, band interpolation and Boltzmann transport (14 atoms, 20 bands, 6,464 irreducible k-points): 1.9 min on 32 vCPUs (AMD EPYC).", "Together these used 11 vCPU-hours."]}}